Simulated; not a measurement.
{"fragment": "BI2", "formula": "BI2", "covered_by": "B*, 26 in the cell, or 23.2 a nm²", "face": "Mo(110)", "about": "Part of a network of reactions for the thermal atomic layer deposition of Mo on itself. The slab was cut from the crystal at rev-vdW-DF2's lattice (a = 3.149 Å), and is 6.7 Å thick, with its lowest 50% of atoms held. In rev-vdW-DF2's tests of this slab with Cl, CO and an adatom, a finer k-mesh than the energies' moved an energy of adsorption by up to 0.03 eV (1.5%), a wider cell (where the site was the same) by 0.02 eV (0.8%), and more held layers by 0.02 eV (0.9%), where the percentages are of those energies' mean size. ", "method": "Plane-wave PAW DFT in our DFT code. rev-vdW-DF2 made the structures and vibrations, from starts that learned potentials proposed, and r²SCAN+rVV10, optB88-vdW and RPBE are single points on those structures. optB88-vdW is close kin to rev-vdW-DF2, so their agreement shows little. RPBE has no dispersion, so it binds large fragments too weakly, to the slab and to each other. A star marks what is adsorbed. Energies are electronic, with no zero-point energy unless they say so. PET-MAD ran with D3 dispersion. The slab is Mo64, with its lowest 32 atoms held, in a cell of 1.12 nm² by 25 Å, with a dipole correction. Its k-mesh is 2×2 shifted for structures and 3×3 for energies, which are extrapolated from a Gaussian smearing of 0.2 eV. Each energy had a search for lower electronic states. rev-vdW-DF2's also tested for a magnet, and the other methods have spin only where it found one. In a bond or a structure the slab's atoms are marked (s) and the layer's (l), and z is from the slab's highest atom under the layer alone. Atoms count as bonded within 1.22 times the sum of their covalent radii plus 0.1 Å, and hollows of different stacking aren't told apart. Wavenumbers are with the slab held still, so by the reduced mass the stretch of a bond to one of its atoms is too low, by up to about half where that atom is much the lighter. The layer is held still too, so the stretch of a heavy atom's bond to one of its light atoms can be several times too low. The layer serves as the surface. Its atoms stay near their places in the lowest arrangement found in which all touch the slab, and none of the slab's moves by over about 1.8 Å. Each energy is taken against that layer alone. Whatever the equation names is added to the whole layer. Whether such a layer would form, or last at a process's temperature, isn't tested here.", "the_layer_alone_in_rev-vdW-DF2": {"copies_by_their_bonds": {"B to 3 Mo": 22, "B to 4 Mo": 4}, "contacts_of_bonding_length_between_copies": {"B–B": 40}}, "known_errors": ["Against 9 binding energies of H, O and small molecules on Ru, Rh and Ir, derived from measurements, the mean absolute error was 0.33 eV (29% of the mean size) in rev-vdW-DF2, 0.49 (43%) in r²SCAN+rVV10, 0.33 (29%) in optB88-vdW and 0.29 (25%) in RPBE. In rev-vdW-DF2, all of them were too strong. RPBE's error is mostly that of NH₃ and two alkanes, which it binds too weakly or not at all. In rev-vdW-DF2, 7 differences between them of over 0.2 eV (0.61 on average) were 25% off, and 100% had the right sign. So rev-vdW-DF2 missed our pass mark (0.2 eV and 25%, with differences under 50% off and 85% right in sign). Trends between faces are barely tested. No measured case had a halogen, a precursor or a large ligand, or was on Mo or a compound.", "That check is of clean faces. Among spectators only two values were checked, water's binding among O on Ru and CO's barrier to burning among O on Rh (with 0.44 of a layer, against the measured 0.5), and the mean absolute error was 0.18 eV (20% of the mean size) in rev-vdW-DF2, 0.33 (37%) in r²SCAN+rVV10, 0.18 (21%) in optB88-vdW and 0.27 (30%) in RPBE. These are too few for a pass.", "A lower arrangement may exist. A fragment that is no step's reactant has seldom had such a start.", "Of 161 random states and tops on covered faces, a search twice as long from another seed found one lower by over 0.1 eV for 29 (18%), by 1.12 eV at most, and only a higher one for 25. It found one for 1 of the 2 that had none.", "In 14 random cases with no spin in the narrower cells, VASP's r²SCAN+rVV10 gave the saddles' heights over their two ends within 0.008 eV of this program's on average (1.0% of their mean size), and 0.04 eV at worst."], "search": "The learned potential PET-MAD relaxed 112 starts, and then 64 changes to the lowest. Another learned potential relaxed the lowest again, with more starts. DFT relaxed 5 of the proposed structures.", "reaction": "2 HI(g) + BH3(g) → BI2* + 2.5 H2(g)", "its_energy_eV": {"covered": {"rev-vdW-DF2": -2.85, "r²SCAN+rVV10": -2.84, "optB88-vdW": -2.78, "RPBE": -1.78, "range": "1.07 eV, 42% of their mean size (0.07 eV without RPBE)", "signs": "agree"}}, "in_rev-vdW-DF2": {"bonded": "B to 2 B; I to 1 B", "bonds_to_the_slab_Å": {"B2–B(l)": [1.76, 1.76], "I3–B(l)": [2.37]}, "own_bonds_Å": {"I1–B2": 2.14, "B2–I3": 2.4}, "bader_charge_e": 0.02, "bader_charges_e": {"I1": -0.19, "B2": 0.22, "I3": -0.01}, "work_function_eV": {"the_layer_alone": 5.95, "with_it": 5.36}, "structure_Å": "I1 0.00 0.00 4.85; B2 -0.68 1.12 3.15; I3 -2.08 2.91 3.91; B(l) -1.38 0.51 1.65; B(l) 0.28 1.33 1.69; B(l) -2.58 3.33 1.64"}, "notes": ["On the clean face it relaxed to B* + 2 I*."], "run_times": ["a search for a fragment's layers with the learned potential PET-MAD (90 atoms): 1,291 s on 16 vCPUs (AMD EPYC).", "anneals by molecular dynamics, and relaxations with a learned potential, and not DFT (90 atoms): 108 s on one shared H100.", "relaxations with a learned potential, and not DFT, 2 runs (90 to 93 atoms): 1 to 18 s each on one shared H100.", "rev-vdW-DF2 relaxation of a slab in our DFT code, 9 runs (90 to 93 atoms): 45 to 647 s each on 16 vCPUs (AMD EPYC, Intel Xeon).", "rev-vdW-DF2 single point on a slab in our DFT code, with a search for lower electronic states, 4 runs (90 to 93 atoms): 34 to 449 s each on 16 vCPUs (AMD EPYC, Intel Xeon).", "a search for a fragment's poses with the learned potential PET-MAD (93 atoms): 286 s on 16 vCPUs (AMD EPYC).", "r²SCAN+rVV10 single point on a slab in our DFT code, with a search for lower electronic states, 2 runs (90 to 93 atoms): 268 to 333 s each on 16 vCPUs (Intel Xeon).", "optB88-vdW single point on a slab in our DFT code, with a search for lower electronic states, 2 runs (90 to 93 atoms): 79 to 81 s each on 16 vCPUs (Intel Xeon).", "RPBE single point on a slab in our DFT code, with a search for lower electronic states, 2 runs (90 to 93 atoms): 53 to 146 s each on 16 vCPUs (AMD EPYC, Intel Xeon).", "rev-vdW-DF2 force constants of an adsorbate by finite differences in our DFT code (93 atoms): 878 s on 16 vCPUs (Intel Xeon)."]}